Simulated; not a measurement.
{"formula": "LiAl", "space_group": "Fd-3m", "property": "relaxed structure and ground state", "method": {"name": "PBE+D3", "program": "dft", "in_general": "The crystal is relaxed with density functional theory in a plane-wave PAW code, using PBE+D3, with spin. That is PBE, a GGA functional, with the D3(BJ) correction for dispersion forces. DFT starts from a learned potential's guess (PET-MAD or PET-OMat) where that lies near the starting structure, and from the starting structure too where the guess goes far. A few collinear magnetic orders are tried wherever a moment survives, and the relaxation keeps the starting symmetry unless such an order lowers it. All this is at 0 K, for perfectly ordered crystals, without zero-point energy, spin–orbit coupling or a Hubbard U."}, "structure": {"origin_choice": 2, "cell": {"a": 6.233}, "sites": [["Li", "8a", 0.125, 0.125, 0.125], ["Al", "8b", 0.375, 0.375, 0.375]], "relaxed_in": "PBE+D3", "starting_structure": "a calculated one from the Materials Project", "before_relaxation": {"space_group": "Fd-3m", "origin_choice": 2, "cell": {"a": 6.327}, "sites": [["Li", "8a", 0.125, 0.125, 0.125], ["Al", "8b", 0.375, 0.375, 0.375]]}}, "values": {"volume_Å3_per_atom": 15.13, "density_g_per_cm3": 1.86, "formation_energy_eV_per_atom": -0.204, "band_gap_eV": 0.0, "magnetic_order": "none"}, "notes_on_the_results": {"notes": ["Relaxed LiAl: space group Fd-3m, 4 atoms in the primitive cell, 15.13 Å³ per atom, 1.86 g/cm³", "Neighbours: Li has 4 Li at 2.70 Å and 10 Al (4 at 2.70 and 6 at 3.12 Å). Al has 10 Li (4 at 2.70 and 6 at 3.12 Å) and 4 Al at 2.70 Å.", "Formation energy: −0.204 eV per atom, from bcc Li (space group Im-3m) and fcc Al (space group Fm-3m).", "Magnetism: no moments survive from a start with parallel spins.", "Band gap (PBE+D3): none, as the valence and conduction bands overlap, by at least 0.47 eV. The density of states at the Fermi level, averaged over about 0.1 eV, is 0.20 per eV per atom."]}, "run_times": {"this_calculation": ["PBE+D3 single point, 3 runs (4 atoms): from 5 s (8×8×8 k-mesh, light settings) to 8 s (8×8×8 k-mesh, spin-polarised, light settings) on 4 vCPUs (Intel Xeon), summing to 20 s.", "PBE+D3 relaxation, 2 runs (4 atoms): 7 s (9×9×9 k-mesh, 5 steps) and 16 s (15×15×15 k-mesh, 4 steps) on 4 vCPUs (Intel Xeon).", "PBE+D3 single point with band energies, 4 runs (4 atoms, 9×9×9 k-mesh): from 5 s (bands at 132 k-points) to 12 s (bands at 377 k-points) on 4 vCPUs (Intel Xeon), summing to 33 s.", "s-dftd3, D3 dispersion energies at several volumes (4 atoms): 1 s on 4 vCPUs (Intel Xeon).", "Together these used 5.1 vCPU-minutes."]}}